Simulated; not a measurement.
{"material": "Ba₀.₅Ca₀.₅Hf₀.₂₅Ti₀.₇₅O₃/CaSnO₃ on LSAT(001)", "family": "junctions of perovskite oxides", "design": {"substrate": "LSAT", "face": "001", "first": "Ba0.5Ca0.5Hf0.25Ti0.75O3", "second": "CaSnO3"}, "junction": "Ba₀.₅Ca₀.₅Hf₀.₂₅Ti₀.₇₅O₃/CaSnO₃ on LSAT(001)", "structure": "perovskite", "substrate": "LSAT", "face": "(001)", "method": {"program": "dft", "version": "0.2.0 for most permittivities and relaxations of superlattices", "settings": "PAW at 520 eV. Each layer is relaxed in r²SCAN as a strained bulk crystal. Its band edges are those of a dielectric-dependent hybrid, which is PBE0 with its share of exact exchange set once to the inverse of the layer's electronic permittivity in r²SCAN. r²SCAN adds the shifts from a finer k-mesh and from spin–orbit coupling. The potentials at the atoms of an r²SCAN superlattice line up the two layers, whose middles are held while the interfaces relax, and the barriers are the mean of its two interfaces'."}, "check_against_measurements": {"summary": "The barrier for holes was compared with five measured junctions (Schafranek et al., 2011; Treske et al., 2015; Baniecki et al., 2017; Kim et al., 2019; Hoffmann et al., 2026), which are too few for a verdict. Two of the five are photoemission values that their authors think 0.3 and 0.4 eV too small, and two more junctions were left out since laboratories disagree. Its mean error was 0.58 eV in a value, more than the measured values' mean size of 0.34 eV, and 0.43 eV in a change between two junctions, which beats predicting no change (0.73 eV) only through one of the five. Two barriers calculated as 1.1 eV were measured as 0.16 and 0.30 eV, and one calculated as −0.54 eV as 0.15 eV. HSE06, which hadn't been chosen beforehand, did better on the same five, with 0.37 eV in a value and 0.16 eV in a change. The barrier for electrons did worse than predicting no change, with a mean error of 1.2 eV on six junctions, whose values were derived from valence offsets and gaps, or from tunnelling fits that their authors call underestimates (Kim et al., 2017 and 2019; Cho et al., 2021). Alloys and the gaps are unchecked.", "properties": {"barrier for holes": {"bar": "missed, with too few cases, an error in a change of 0.43 eV, against a bar of 0.35 and 0.73 for predicting no change, and an error in a value of 0.58 eV, against a bar of 0.17", "least_change_taken_as_resolved": "0.75 eV"}}, "failed": {"barrier for electrons": "an error in a change of 0.83 eV, against a bar of 0.13 and 0.27 for predicting no change"}}, "warnings": "An alloy is one small ordered cell, the interfaces are undoped, and the atoms don't vibrate. Whether a layer could be grown, or would relax its strain, separate or take another structure, is untested. Each bulk layer keeps a centre of inversion, so a ferroelectric is calculated unpolarised. The superlattice's free planes can polarise. In five junctions with a titanate, barring their moves in the plane changed the r²SCAN line-up by up to 0.05 eV. Relaxed in the DFT code's r²SCAN, eleven alloys' lattice constants lay from 0.1% below to 0.8% above the interpolated ones, so an alloy's strains can be out by that much. Two B cations in equal amounts are in rock-salt order, whose gap may be far from a random alloy's. The layers share an AO plane at one interface and a BO₂ plane at the other, and the barriers are the mean of the two. Those planes leave no charge even where the cations' valences differ, so any electron gas is left out.", "definitions": "The barrier for electrons is the second layer's conduction edge less the first's, and that for holes is the first's valence edge less the second's. Of the four methods, the last is the result, and the only one that the check against measurements speaks of. The substrate only sets the lattice in the plane. Strain is positive under tension, against a lattice that in an alloy is interpolated linearly between calculated ones.", "barriers_from_the_first_layer_into_the_second_eV": {"r²SCAN": {"electrons": 0.897, "holes": 0.276}, "HSE06": {"electrons": 0.674, "holes": 0.378}, "dielectric-dependent hybrid": {"electrons": 0.892, "holes": 0.817}, "that hybrid with spin–orbit coupling": {"electrons": 0.896, "holes": 0.839}}, "calculated_alignment": "straddling (type I)", "layers": [{"material": "Ba₀.₅Ca₀.₅Hf₀.₂₅Ti₀.₇₅O₃", "is_an_ordered_model_of_an_alloy": true, "strains_along_the_cell_vectors_in_the_plane_percent": [-2.22, -2.22], "principal_strains_in_the_plane_percent": [-2.22, -2.22], "strain_along_the_growth_percent": 2.51, "mean_bonds_A": {"Hf–O": 2.055, "Ti–O": 1.961}, "mean_B_O_B_angles_degrees": {"in the plane": 164.5, "across the plane": 166.1}, "electronic_permittivity_r2scan": 5.36, "share_of_exact_exchange": 0.187, "orbitals_of_the_edges_r2scan": {"valence": {"O 2p": 0.962, "Ba 5p": 0.031}, "conduction": {"O 2p": 0.006, "Ti 3d": 0.989}}, "gap_eV": {"r²SCAN": 2.384, "HSE06": 3.466, "dielectric-dependent hybrid": 3.621, "that hybrid with spin–orbit coupling": 3.599}, "structure_before_relaxing_A": {"symbols": ["O", "O", "O", "O", "O", "O", "O", "O", "O", "O", "O", "O", "Hf", "Ti", "Ti", "Ti", "Ba", "Ca", "Ba", "Ca"], "cell": [[5.463, 0.0, 0.0], [0.0, 5.463, 0.0], [0.0, 0.0, 8.008119]], "positions": [[1.229175, 1.502325, -0.200208], [3.960675, 1.229175, 0.200208], [1.502325, 4.233825, -0.200208], [4.233825, 3.960675, 0.200208], [0.273143, 0.0, 2.00203], [2.458357, 2.7315, 2.00203], [1.229175, 1.502325, 4.204268], [3.960675, 1.229175, 3.803851], [1.502325, 4.233825, 4.204268], [4.233825, 3.960675, 3.803851], [-0.273143, 0.0, 6.00609], [3.004643, 2.7315, 6.00609], [0.0, 0.0, 0.0], [2.7315, 2.7315, 0.0], [0.0, 0.0, 4.00406], [2.7315, 2.7315, 4.00406], [2.7315, 0.0, 2.00203], [0.0, 2.7315, 2.00203], [2.7315, 0.0, 6.00609], [0.0, 2.7315, 6.00609]]}, "structure_after_relaxing_A": {"symbols": ["O", "O", "O", "O", "O", "O", "O", "O", "O", "O", "O", "O", "Hf", "Ti", "Ti", "Ti", "Ba", "Ca", "Ba", "Ca"], "cell": [[5.463, 0.0, 0.0], [-0.0, 5.463, 0.0], [-0.004562, -0.002923, 8.099234]], "positions": [[1.125625, 1.680149, 7.822889], [3.8227, 1.182183, -0.003651], [1.635738, 4.277894, 8.102885], [4.332814, 3.779928, 0.276345], [0.101609, 0.226012, 2.082931], [2.50989, 2.623626, 2.053072], [1.275139, 1.451743, 4.257045], [4.08725, 1.354977, 4.057203], [1.371188, 4.1051, 4.042031], [4.183299, 4.008335, 3.842189], [5.356829, -0.228934, 6.016303], [2.948549, 2.836451, 6.046162], [-0.0, 0.0, -0.0], [2.7315, 2.7315, -0.0], [-0.002281, -0.001461, 4.049617], [2.729219, 2.730039, 4.049617], [2.766988, -0.037145, 2.08327], [0.059555, 2.684289, 2.138617], [2.69145, 0.034222, 6.015964], [-0.064117, 2.775788, 5.960617]]}}, {"material": "CaSnO₃", "is_an_ordered_model_of_an_alloy": false, "strains_along_the_cell_vectors_in_the_plane_percent": [-2.32, -2.32], "principal_strains_in_the_plane_percent": [-2.32, -2.32], "strain_along_the_growth_percent": 1.75, "mean_bonds_A": {"Sn–O": 2.046}, "mean_B_O_B_angles_degrees": {"in the plane": 145.2, "across the plane": 148.4}, "electronic_permittivity_r2scan": 3.87, "share_of_exact_exchange": 0.258, "orbitals_of_the_edges_r2scan": {"valence": {"O 2p": 0.988, "Sn 4d": 0.005, "Ca 3p": 0.006}, "conduction": {"O 2s": 0.259, "O 2p": 0.205, "Sn 5s": 0.388, "Ca 3s": 0.008, "Ca 4s": 0.14}}, "gap_eV": {"r²SCAN": 3.557, "HSE06": 4.518, "dielectric-dependent hybrid": 5.33, "that hybrid with spin–orbit coupling": 5.334}, "structure_before_relaxing_A": {"symbols": ["O", "O", "O", "O", "O", "O", "O", "O", "O", "O", "O", "O", "Sn", "Sn", "Sn", "Sn", "Ca", "Ca", "Ca", "Ca"], "cell": [[5.463, 0.0, 0.0], [0.0, 5.463, 0.0], [0.0, 0.0, 8.021392]], "positions": [[1.229175, 1.502325, -0.200552], [3.960675, 1.229175, 0.200552], [1.502325, 4.233825, -0.200552], [4.233825, 3.960675, 0.200552], [0.273126, 0.0, 2.005348], [2.458374, 2.7315, 2.005348], [1.229175, 1.502325, 4.211249], [3.960675, 1.229175, 3.810144], [1.502325, 4.233825, 4.211249], [4.233825, 3.960675, 3.810144], [-0.273126, 0.0, 6.016044], [3.004626, 2.7315, 6.016044], [0.0, 0.0, 0.0], [2.7315, 2.7315, 0.0], [0.0, 0.0, 4.010696], [2.7315, 2.7315, 4.010696], [2.7315, 0.0, 2.005348], [0.0, 2.7315, 2.005348], [2.7315, 0.0, 6.016044], [0.0, 2.7315, 6.016044]]}, "structure_after_relaxing_A": {"symbols": ["O", "O", "O", "O", "O", "O", "O", "O", "O", "O", "O", "O", "Sn", "Sn", "Sn", "Sn", "Ca", "Ca", "Ca", "Ca"], "cell": [[5.463, 0.0, 0.0], [0.0, 5.463, 0.0], [0.0, 0.0, 8.047432]], "positions": [[1.062491, 1.660259, 7.615411], [3.793991, 1.071241, 0.43202], [1.669009, 4.391759, 7.615411], [4.400509, 3.802741, 0.43202], [0.538887, 0.181208, 2.011858], [2.192613, 2.912708, 2.011858], [1.062491, 1.660259, 4.455736], [3.793991, 1.071241, 3.591695], [1.669009, 4.391759, 4.455736], [4.400509, 3.802741, 3.591695], [4.924113, -0.181208, 6.035574], [3.270387, 2.550292, 6.035574], [0.0, 0.0, -0.0], [2.7315, 2.7315, -0.0], [0.0, 0.0, 4.023716], [2.7315, 2.7315, 4.023716], [2.796056, -0.26835, 2.011858], [-0.064556, 2.46315, 2.011858], [2.666944, 0.26835, 6.035574], [0.064556, 2.99985, 6.035574]]}}], "superlattice": {"thicknesses_A": {"Ba₀.₅Ca₀.₅Hf₀.₂₅Ti₀.₇₅O₃": 22.3, "CaSnO₃": 26.2}, "atoms_held": [1, 3, 6, 8, 11, 14, 17, 20, 23, 26, 29, 31, 34, 36, 39, 42, 45, 48, 51, 53, 56, 59, 63, 66, 70, 73, 76, 79, 82, 85, 89, 92, 95, 98, 102, 105, 108, 111, 115, 118], "structure_before_relaxing_A": {"symbols": ["O", "O", "O", "O", "O", "O", "O", "O", "O", "O", "O", "O", "O", "O", "O", "O", "O", "O", "O", "O", "O", "O", "O", "O", "O", "O", "O", "O", "O", "O", "O", "O", "O", "Hf", "Hf", "Hf", "Ti", "Ti", "Ti", "Ti", "Ti", "Ti", "Ti", "Ti", "Ba", "Ba", "Ba", "Ca", "Ca", "Ca", "Ba", "Ba", "Ca", "Ca", "Ca", "O", "O", "O", "O", "O", "O", "O", "O", "O", "O", "O", "O", "O", "O", "O", "O", "O", "O", "O", "O", "O", "O", "O", "O", "O", "O", "O", "O", "O", "O", "O", "O", "O", "O", "O", "O", "O", "O", "O", "Sn", "Sn", "Sn", "Sn", "Sn", "Sn", "Sn", "Sn", "Sn", "Sn", "Sn", "Sn", "Sn", "Ca", "Ca", "Ca", "Ca", "Ca", "Ca", "Ca", "Ca", "Ca", "Ca", "Ca", "Ca", "Ca"], "cell": [[5.463, 0.0, 0.0], [-0.0, 5.463, 0.0], [-0.012546, -0.008038, 48.427048]], "positions": [[1.117641, 1.675034, 48.150702], [1.125625, 1.680149, 7.822889], [1.121063, 1.677226, 15.922123], [3.818138, 1.17926, 8.095583], [3.813576, 1.176337, 16.194817], [1.6403, 4.280817, 0.003651], [1.635738, 4.277894, 8.102885], [1.631176, 4.274971, 16.202119], [4.328252, 3.777005, 8.375579], [4.32369, 3.774082, 16.474813], [0.101609, 0.226012, 2.082931], [0.097047, 0.223089, 10.182165], [0.092485, 0.220166, 18.281399], [2.50989, 2.623626, 2.053072], [2.505328, 2.620703, 10.152306], [2.500766, 2.61778, 18.25154], [1.275139, 1.451743, 4.257045], [1.270577, 1.44882, 12.356279], [1.266015, 1.445897, 20.455513], [4.08725, 1.354977, 4.057203], [4.082688, 1.352054, 12.156437], [4.078126, 1.349131, 20.255671], [1.371188, 4.1051, 4.042031], [1.366626, 4.102177, 12.141265], [1.362064, 4.099254, 20.240499], [4.183299, 4.008335, 3.842189], [4.178737, 4.005412, 11.941423], [4.174175, 4.002489, 20.040657], [5.356829, 5.234066, 6.016303], [5.352267, 5.231143, 14.115537], [2.948549, 2.836451, 6.046162], [2.943987, 2.833528, 14.145396], [2.939425, 2.830605, 22.24463], [-0.0, -0.0, -0.0], [5.458438, 5.460077, 8.099234], [5.453876, 5.457154, 16.198468], [2.726938, 2.728577, 8.099234], [2.722376, 2.725654, 16.198468], [5.460719, 5.461539, 4.049617], [5.456157, 5.458616, 12.148851], [5.451595, 5.455693, 20.248085], [2.729219, 2.730039, 4.049617], [2.724657, 2.727116, 12.148851], [2.720095, 2.724193, 20.248085], [2.766988, 5.425855, 2.08327], [2.762426, 5.422932, 10.182504], [2.757864, 5.420009, 18.281738], [0.059555, 2.684289, 2.138617], [0.054993, 2.681366, 10.237851], [0.050431, 2.678443, 18.337085], [2.69145, 0.034222, 6.015964], [2.686888, 0.031299, 14.115198], [5.398883, 2.775788, 5.960617], [5.394321, 2.772865, 14.059851], [5.389759, 2.769942, 22.159085], [1.049946, 1.652221, 23.852731], [1.049946, 1.652221, 31.900163], [1.049946, 1.652221, 39.947595], [3.781446, 1.063203, 24.716772], [3.781446, 1.063203, 32.764204], [3.781446, 1.063203, 40.811636], [3.793991, 1.071241, 0.43202], [1.656463, 4.383721, 23.852731], [1.656463, 4.383721, 31.900163], [1.656463, 4.383721, 39.947595], [4.387964, 3.794703, 24.716772], [4.387964, 3.794703, 32.764204], [4.387964, 3.794703, 40.811636], [4.400509, 3.802741, 0.43202], [0.526342, 0.17317, 26.29661], [0.526342, 0.17317, 34.344042], [0.526342, 0.17317, 42.391474], [2.180068, 2.90467, 26.29661], [2.180068, 2.90467, 34.344042], [2.180068, 2.90467, 42.391474], [1.049946, 1.652221, 28.740488], [1.049946, 1.652221, 36.78792], [1.049946, 1.652221, 44.835352], [3.781446, 1.063203, 27.876447], [3.781446, 1.063203, 35.923879], [3.781446, 1.063203, 43.971311], [1.656463, 4.383721, 28.740488], [1.656463, 4.383721, 36.78792], [1.656463, 4.383721, 44.835352], [4.387964, 3.794703, 27.876447], [4.387964, 3.794703, 35.923879], [4.387964, 3.794703, 43.971311], [4.911568, 5.273754, 22.272894], [4.911567, 5.273754, 30.320326], [4.911567, 5.273754, 38.367758], [4.911568, 5.273754, 46.41519], [3.257842, 2.542254, 30.320326], [3.257842, 2.542254, 38.367758], [3.257842, 2.542254, 46.41519], [5.450454, 5.454962, 24.284752], [5.450454, 5.454962, 32.332184], [5.450454, 5.454962, 40.379616], [2.718954, 2.723462, 24.284752], [2.718954, 2.723462, 32.332184], [2.718954, 2.723462, 40.379616], [2.7315, 2.7315, 0.0], [5.450454, 5.454962, 28.308468], [5.450454, 5.454962, 36.3559], [5.450455, 5.454962, 44.403332], [2.718954, 2.723462, 28.308468], [2.718954, 2.723462, 36.3559], [2.718954, 2.723462, 44.403332], [2.78351, 5.186612, 26.29661], [2.78351, 5.186612, 34.344042], [2.78351, 5.186612, 42.391474], [5.385899, 2.455112, 26.29661], [5.385898, 2.455112, 34.344042], [5.385898, 2.455112, 42.391474], [2.654398, 0.260312, 22.272894], [2.654398, 0.260312, 30.320326], [2.654398, 0.260312, 38.367758], [2.654398, 0.260312, 46.41519], [0.052011, 2.991812, 30.320326], [0.052011, 2.991812, 38.367758], [0.052011, 2.991812, 46.41519]]}, "structure_after_relaxing_A": {"symbols": ["O", "O", "O", "O", "O", "O", "O", "O", "O", "O", "O", "O", "O", "O", "O", "O", "O", "O", "O", "O", "O", "O", "O", "O", "O", "O", "O", "O", "O", "O", "O", "O", "O", "Hf", "Hf", "Hf", "Ti", "Ti", "Ti", "Ti", "Ti", "Ti", "Ti", "Ti", "Ba", "Ba", "Ba", "Ca", "Ca", "Ca", "Ba", "Ba", "Ca", "Ca", "Ca", "O", "O", "O", "O", "O", "O", "O", "O", "O", "O", "O", "O", "O", "O", "O", "O", "O", "O", "O", "O", "O", "O", "O", "O", "O", "O", "O", "O", "O", "O", "O", "O", "O", "O", "O", "O", "O", "O", "O", "Sn", "Sn", "Sn", "Sn", "Sn", "Sn", "Sn", "Sn", "Sn", "Sn", "Sn", "Sn", "Sn", "Ca", "Ca", "Ca", "Ca", "Ca", "Ca", "Ca", "Ca", "Ca", "Ca", "Ca", "Ca", "Ca"], "cell": [[5.463, 0.0, 0.0], [0.0, 5.463, 0.0], [-0.012546, -0.008038, 48.427048]], "positions": [[1.115752, 1.638887, 48.05983], [1.125625, 1.680149, 7.822889], [1.10776, 1.678134, 15.930992], [3.818138, 1.17926, 8.095583], [3.815998, 1.184651, 16.246091], [1.712472, 4.385591, -0.365392], [1.635738, 4.277894, 8.102885], [1.627289, 4.272145, 16.186181], [4.328252, 3.777005, 8.375579], [4.306579, 3.775366, 16.468922], [0.130127, 0.216601, 2.104241], [0.097047, 0.223089, 10.182165], [0.13907, 0.17613, 18.300415], [2.406609, 2.669274, 2.091927], [2.505328, 2.620703, 10.152306], [2.435232, 2.648992, 18.285327], [1.235851, 1.470657, 4.298227], [1.270577, 1.44882, 12.356279], [1.257277, 1.457648, 20.55272], [4.049547, 1.366937, 4.020702], [4.082688, 1.352054, 12.156437], [4.001352, 1.200856, 20.201379], [1.332347, 4.109233, 4.095173], [1.366626, 4.102177, 12.141265], [1.571886, 4.212672, 20.550664], [4.138724, 4.027757, 3.872141], [4.178737, 4.005412, 11.941423], [4.351974, 3.838919, 19.977563], [5.332197, 5.249657, 6.030807], [5.352267, 5.231143, 14.115537], [2.948056, 2.832644, 6.059435], [2.943987, 2.833528, 14.145396], [3.175447, 2.643337, 22.207956], [-0.004794, 0.008501, -0.049021], [5.458438, 5.460077, 8.099234], [5.45121, 5.442532, 16.220373], [2.726938, 2.728577, 8.099234], [2.703715, 2.720632, 16.213917], [5.457678, 5.446271, 4.043666], [5.456157, 5.458616, 12.148851], [5.445086, 5.521006, 20.332136], [2.714979, 2.722157, 4.082272], [2.724657, 2.727116, 12.148851], [2.788104, 2.783017, 20.297192], [2.744986, 5.408417, 2.088515], [2.762426, 5.422932, 10.182504], [2.759238, 5.395018, 18.315769], [0.030125, 2.652498, 2.308261], [0.054993, 2.681366, 10.237851], [0.029821, 2.626628, 18.241282], [2.68437, 0.037311, 6.021097], [2.686888, 0.031299, 14.115198], [5.3952, 2.785101, 6.015328], [5.394321, 2.772865, 14.059851], [5.50802, 2.913864, 22.070527], [1.04103, 1.675557, 23.770294], [1.049946, 1.652221, 31.900163], [1.058066, 1.647625, 39.934736], [3.791074, 1.065686, 24.615379], [3.781446, 1.063203, 32.764204], [3.792933, 1.061538, 40.806411], [3.766411, 1.023509, 0.056965], [1.710298, 4.430967, 23.836724], [1.656463, 4.383721, 31.900163], [1.660921, 4.376994, 39.934767], [4.390675, 3.807558, 24.682778], [4.387964, 3.794703, 32.764204], [4.396831, 3.790396, 40.793614], [4.507804, 3.707892, 0.445321], [0.53331, 0.186533, 26.262365], [0.526342, 0.17317, 34.344042], [0.553445, 0.174539, 42.368001], [2.185217, 2.900946, 26.260561], [2.180068, 2.90467, 34.344042], [2.18552, 2.89675, 42.373567], [1.055391, 1.654889, 28.723619], [1.049946, 1.652221, 36.78792], [1.080124, 1.63366, 44.83167], [3.790991, 1.073546, 27.832775], [3.781446, 1.063203, 35.923879], [3.808753, 1.055316, 43.969244], [1.657926, 4.385587, 28.719933], [1.656463, 4.383721, 36.78792], [1.686685, 4.380975, 44.805781], [4.389261, 3.803371, 27.846254], [4.387964, 3.794703, 35.923879], [4.40205, 3.796122, 43.907208], [5.033757, 5.265798, 22.208632], [4.91613, 5.278033, 30.306423], [4.911567, 5.273754, 38.367758], [4.991645, 5.2305, 46.377242], [3.256529, 2.544057, 30.306759], [3.257842, 2.542254, 38.367758], [3.274942, 2.605725, 46.363902], [5.481603, 5.449353, 24.247107], [5.450454, 5.454962, 32.332184], [5.459972, 5.45106, 40.369367], [2.712992, 2.732496, 24.242899], [2.718954, 2.723462, 32.332184], [2.725127, 2.719835, 40.371521], [2.797437, 2.751108, -0.027108], [5.454617, 5.460517, 28.285123], [5.450454, 5.454962, 36.3559], [5.482113, 5.434533, 44.367473], [2.722604, 2.727417, 28.284495], [2.718954, 2.723462, 36.3559], [2.741509, 2.721312, 44.374251], [2.802003, 5.19383, 26.235359], [2.78351, 5.186612, 34.344042], [2.807619, 5.178914, 42.38589], [5.383211, 2.464312, 26.259138], [5.385898, 2.455112, 34.344042], [5.397854, 2.444967, 42.362365], [2.702351, 0.233544, 22.172485], [2.652811, 0.258921, 30.311359], [2.654398, 0.260312, 38.367758], [2.708895, 0.263099, 46.394601], [0.055704, 2.991875, 30.310292], [0.052011, 2.991812, 38.367758], [0.091333, 2.940495, 46.422571]]}}, "run_times": ["r²SCAN relaxation of a strained layer in the DFT code, 4 runs (20 atoms): 28 to 78 s each on 16 vCPUs (AMD EPYC, Intel Xeon).", "r²SCAN bands and permittivity of a strained layer in the DFT code, 2 runs (20 atoms): 43 to 89 s each on 16 vCPUs (AMD EPYC).", "r²SCAN, HSE06, dielectric-dependent hybrid and spin–orbit levels of a strained layer in the DFT code, 2 runs (20 atoms): 107 to 164 s each on 16 vCPUs (AMD EPYC).", "r²SCAN relaxation of the superlattice (120 atoms): 226 s on 16 vCPUs (AMD EPYC)."]}